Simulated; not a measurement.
{"formula": "Pb7Bi4Se13", "space_group": "C2/m", "property": "the band gap in LAK, TASK, mTASK or HLE17, semilocal stand-ins for a hybrid", "method": {"name": "a meta-GGA made for gaps, starting from the crystal as relaxed in r²SCAN+rVV10", "program": "VASP 6.6.1", "settings": {"functional": "mTASK"}, "run_in": "mTASK", "in_general": "Each meta-GGA is self-consistent on the ground state's structure and magnetic order, without spin–orbit coupling. Against measured gaps, our mean signed errors for s–p semiconductors and for insulators over 4.5 eV were: TASK +0.1 and −0.5 eV, mTASK +0.4 and +0.5, LAK −0.2 and −2.4, HLE17 −0.3 and −1.7, and r²SCAN −0.6 and −2.5. All were low for oxides with empty d shells, and TASK averaged −0.7 in oxides and fluorides. VASP gives the levels, and our own scripts find the band edges. Any check in GPAW calls Libxc through a wrapper of our own for LAK and HLE17, and makes some of its PAW files afresh.", "caveats": ["With Tl, Pb or Bi, mTASK's gaps lay 1.0 eV over the measured ones on average in our six tests, partly for want of spin–orbit coupling.", "The real crystal has Pb and Bi partly mixed. This is an ordered model of it."]}, "notes": ["With Tl, Pb or Bi, mTASK's gaps lay 1.0 eV over the measured ones on average in our six tests, partly for want of spin–orbit coupling."], "structure": {"cell": {"a": 14.072, "b": 4.229, "c": 23.654, "beta": 96.79}, "sites": [["Pb", "2a", 0, 0, 0], ["Pb", "4i", 0.1472, 0, 0.5414], ["Pb", "4i", 0.2611, 0, 0.2844], ["Pb", "4i", 0.4799, 0, 0.163], ["Bi", "4i", 0.2571, 0, 0.9138], ["Bi", "4i", 0.4407, 0, 0.6234], ["Se", "2d", 0, 0.5, 0.5], ["Se", "4i", 0.0784, 0, 0.6518], ["Se", "4i", 0.1207, 0, 0.1178], ["Se", "4i", 0.1514, 0, 0.8071], ["Se", "4i", 0.2082, 0, 0.408], ["Se", "4i", 0.3672, 0, 0.0402], ["Se", "4i", 0.3834, 0, 0.7314]], "relaxed_in": "r²SCAN+rVV10", "starting_structure": "a calculated one from the Materials Project"}, "values": {"band_gap_in_mTASK_in_eV": 1.47, "excess_of_the_least_direct_gap_over_the_band_gap_in_mTASK_in_eV": 0}, "notes_on_the_results": {"notes": ["Band gap in mTASK, by VASP, on the structure that r²SCAN+rVV10 gave: 1.47 eV, direct, at the zone-boundary point k = (1, 0, −0.5). Here k is in the reciprocal axes of the conventional cell.", "Band gap in r²SCAN+rVV10 itself, by our DFT code in the ground state: 0.77 eV, direct, at the zone-boundary point k = (1, 0, −0.5)."]}, "run_times": {"this_calculation": ["VASP, mTASK ground state and band-edge search (24 atoms, 40 k-points): 24 min on 16 vCPUs (AMD EPYC)."]}}